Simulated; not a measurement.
{"formula": "La2BiF11", "space_group": "Ibam", "property": "effective masses", "method": {"name": "r²SCAN without spin–orbit coupling or phonons, as the bare bands' conductivity masses, averaged over each edge's carriers at 300 K", "program": "The DFT code and BoltzTraP2 26.3.1", "known_error": "We have no test on bands as narrow as its holes', whose masses depend strongly on the functional, and whose real carriers often hop as small polarons, while in our tests the electrons' masses of 12 semiconductors were 8% off HSE06's."}, "notes": ["A carrier's mass is the harmonic mean over directions.", "The distance to the next band is the least at one k-point, among the states within 0.1 eV of the edge.", "Spin–orbit coupling on its heavy atoms can change the masses markedly.", "Values are capped at 50 mₑ. A heavier mass is only rough, and the interpolation's noise can make it far too light.", "The remaining notes are on the crystal's structure and ground state.", "The gap of a halide in r²SCAN is typically 25 to 35% too narrow, by our tests."], "structure": {"cell": {"a": 8.489, "b": 10.727, "c": 10.908}, "sites": [["La", "8j", 0.1418, 0.3175, 0], ["Bi", "4a", 0, 0, 0.25], ["F", "4d", 0.5, 0, 0], ["F", "8j", 0.1257, 0.7168, 0], ["F", "16k", 0.0857, 0.1558, 0.1514], ["F", "16k", 0.1909, 0.062, 0.3566]], "relaxed_in": "r²SCAN", "starting_structure": "a calculated one from the Alexandria database"}, "values": {"electron_mass_mₑ": 1.2, "electron_masses_by_direction_mₑ": {"along c": 1.0, "along b": 1.2, "along a": 1.7}, "electron_density_of_states_mass_mₑ": 1.2, "effective_density_of_conduction_states_at_300_K_per_cm3": 3.3e+19, "conduction_bottom_at": "Γ", "distance_to_the_next_conduction_band_eV": 0.1, "hole_mass_mₑ": 13, "hole_masses_by_direction_mₑ": {"along a": 6.5, "along b": 15, "along c": "over 50"}, "hole_density_of_states_mass_mₑ": 22, "effective_density_of_valence_states_at_300_K_per_cm3": 2.5e+21, "valence_top_at": "Γ", "distance_to_the_next_valence_band_eV": 0.0}, "ground_state": {"method": "r²SCAN", "program": "dft", "energy_above_hull_meV_per_atom": 93, "magnetic_order": "none"}, "notes_on_the_results": {"notes": ["Holes, whose edge lies at Γ: 6.45 mₑ along a, 15.4 along b and 170 along c, with a harmonic mean of 13.3. Their density-of-states mass, with all bands and valleys, is 21.7 mₑ. At the edge's own wavevector, the next band lies 0.04 eV lower. Among the states within 0.1 eV of the edge, that vertical distance falls to zero."]}, "run_times": {"this_property": ["r²SCAN single point with band energies, 5 runs (28 atoms, 3×3×3 k-mesh): from 8 s (bands at 25 k-points) to 64 s (bands at 320 k-points) on 16 vCPUs (AMD EPYC), summing to 3.2 min.", "BoltzTraP2, band interpolation and Boltzmann transport (28 atoms, 9 bands, 401 irreducible k-points): 5 s on 4 vCPUs (AMD EPYC).", "Together these used 52 vCPU-minutes."]}}